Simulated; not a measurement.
{"formula": "CsGeCl3", "space_group": "R3m", "property": "relaxed structure and ground state", "method": {"name": "AM05", "program": "VASP 6.6.1", "in_general": "The crystal is relaxed with density functional theory in VASP, a plane-wave PAW code, using AM05, a GGA functional, with spin. DFT starts from a learned potential's guess (PET-MAD or PET-OMat) where that lies near the starting structure, and from the starting structure too where the guess goes far. A few collinear magnetic orders are tried wherever a moment survives, and the relaxation keeps the starting symmetry unless such an order lowers it. All this is at 0 K, for perfectly ordered crystals, without zero-point energy, spin–orbit coupling, a Hubbard U or long-range dispersion forces. VASP gives the energies, forces and stresses, and our own optimiser moves the atoms and the cell, with the stress corrected for the finite cutoff."}, "structure": {"cell": {"a": 7.731, "c": 9.618}, "sites": [["Cs", "3a", 0, 0, 0], ["Ge", "3a", 0, 0, 0.4815], ["Cl", "9b", 0.1505, 0.8495, 0.3505]], "relaxed_in": "AM05", "starting_structure": "a calculated one from the Materials Project", "before_relaxation": {"space_group": "R3m", "cell": {"a": 7.694, "c": 9.535}, "sites": [["Cs", "3a", 0, 0, 0], ["Ge", "3a", 0, 0, 0.4829], ["Cl", "9b", 0.1506, 0.8494, 0.351]]}}, "values": {"volume_Å3_per_atom": 33.19, "density_g_per_cm3": 3.12, "band_gap_eV": 2.12, "least_direct_gap_eV": 2.12, "magnetic_order": "none"}, "notes_on_the_results": {"notes": ["Relaxed CsGeCl₃: space group R3m, 5 atoms in the primitive cell, 33.19 Å³ per atom, 3.12 g/cm³", "Neighbours: Cs has 12 Cl (6 at 3.88, 3 at 3.90 and 3 at 3.93 Å) [CsCl₁₂ cuboctahedron]. Ge has 3 Cl at 2.38 Å [GeCl₃ trigonal pyramid]. Cl has 1 Ge at 2.38 Å and 4 Cs (2 at 3.88, 1 at 3.90 and 1 at 3.93 Å).", "Elemental Cl couldn't be calculated in AM05, so there is no formation energy.", "Magnetism: no moments survive from a start with parallel spins.", "Band gap (AM05): 2.12 eV, direct, at the zone-boundary point k = (0, 0, 1.5). Here k is in the reciprocal axes of the conventional cell."]}, "run_times": {"this_calculation": ["VASP, AM05 single point, 2 runs (5 atoms): 24 s (128 k-points) and 42 s (32 k-points, spin-polarised, light settings) on 16 vCPUs (AMD EPYC).", "The learned potential PET-OMat, finite-difference Hessian to precondition DFT's relaxation (5 atoms): 8 s on 4 vCPUs (Intel Xeon).", "VASP, AM05 relaxation (5 atoms, 32 k-points, 3 steps): 43 s on 16 vCPUs (AMD EPYC).", "VASP, AM05 single point with band energies (5 atoms, 54 k-points, bands at 143 k-points): 56 s on 16 vCPUs (AMD EPYC).", "Together these used 45 vCPU-minutes."]}}